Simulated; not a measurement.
{"material": "amorphous SiO₂/largely crystalline HfO₂ with an oxide layer of 75% Al and 25% Ce", "family": "dipole layers between amorphous silica and largely crystalline hafnia", "design": {"dopant": "Al", "codopant": "Ce", "share": 25}, "added_cations_1e14_per_cm2": {"Al": 5.44, "Ce": 1.81}, "method": "Learned potentials made this structure. NEP89 quenched the two films, and PET-MAD relaxed them, and then, with every mass set to 25 u, melted the middle of the stack at 5000 K, held it at 3200 K for 4.5 ps, cooled it to 1400 K in 9 ps and then to 100 K, and relaxed it. r²SCAN at 500 eV (PAW, Γ point, dipole correction) then relaxed it for up to 12 steps, towards 0.12 eV/Å. Atoms tagged 0 stayed where the potentials put them, and those tagged 2 moved as one body. The undoped stacks' and crystalline oxides' values were calculated beforehand in the DFT code, with the same PAW files. A threshold shift is the vacuum step of a blank, which is the same stack with a layer of HfO₂, less this stack's.", "check_against_measurements": "This method missed its check: for six elements, differences between mean shifts were 0.32 V off, where 0.25 was allowed and predicting no change gives 0.44. That supports a large change's direction, and not its size. The other quantities are unchecked. Measured with Al alone, in other stacks: +40 mV for each 10¹⁴/cm² (Suarez-Segovia et al., IEEE Electron Device Letters), and +0.12 V for 0.56 nm of its oxide (Zheng et al., IEEE Transactions on Electron Devices, 2022). No measured shift was compared for Ce.", "limits": "There is no silicon channel, gate metal or fixed charge, and the layer was put at the interface by hand. The potentials have no explicit long-range electrostatics. PET-MAD's energies favour large dipoles more than r²SCAN's do, so it probably exaggerates differences between layers. The slab's free faces can set its gap. The melt's height is fixed by an assumed volume for each oxide, which the added thickness mostly repeats.", "note": "This is one small glass. Its step scatters from glass to glass by 0.6 to 1.2 V, depending on the layer, so only the mean of many is a prediction. A state's shares are as the DFT code divides it among the atoms, and another division would give other shares.", "zero_of_the_shifts": "The blank only adds HfO₂ to HfO₂, which should shift nothing, yet its vacuum step lies 0.26 ± 0.05 V from that of the stack with no layer, for an unknown cause. So the zero of these shifts is unsure by about that much, and those from the blank were mostly more negative than the measured ones. This layer's mean shift is negative from the blank and positive from the stack with no layer, so the calculation doesn't show which way it moves a threshold.", "threshold_shift_of_all_cells_V": {"mean": -0.021, "standard_error": 0.073, "cells": 122, "mean_from_the_stack_with_no_layer": 0.248}, "r2SCAN": {"vacuum_step_hafnia_less_silica_eV": -1.085, "slab_gap_eV": 1.925, "highest_filled_state_shares": {"O": 0.93, "Si": 0.0, "Hf": 0.03, "Ce": 0.02, "Al": 0.01}, "lowest_empty_state_shares": {"O": 0.04, "Si": 0.0, "Hf": 0.0, "Ce": 0.95, "Al": 0.0}, "threshold_shift_V": -0.706, "largest_force_left_eV_per_angstrom": 0.095, "dopants": {"Al": {"effective_coordination_number": 4.17, "oxygen_bond_angstrom": 1.807, "share_of_its_oxygens_on_Si": 0.3, "share_of_its_oxygens_on_Hf": 0.61}, "Ce": {"effective_coordination_number": 4.79, "oxygen_bond_angstrom": 2.212, "share_of_its_oxygens_on_Si": 0.42, "share_of_its_oxygens_on_Hf": 0.58}}, "Si_O_Si_bridges": 41, "oxygens_on_one_Si": 14, "O_O_bonds": 0}, "structure_from_the_learned_potentials": {"cell_angstrom": [10.5, 10.5, 29.0], "elements": "O O Si O Si O Si O O O O Si O Si O O Si O O O O O O Si O O O O Si O O O Si Si Si O O Si O O Si O Si O O Si Si O O Si O Si Si O Si Si O O O O O O O O O O O Si O O Si Si Hf O O Hf O Hf Hf O O O O O O Hf O Hf O O O O O Hf Hf O Hf Hf O O Hf Hf O O Hf Hf Hf O O Hf O Hf O O O O O O Hf Hf O O O Hf O Hf O O O O O O O O O O O O Hf O O O Hf Hf Ce O O O O Al O Al O O Al O Al Ce Al Al O O O O O", "tags": "111000110001001010101111110011110111101001001100010100001011100110110101222222112212222211212222122111211211212111222212121211211121111121121121111111111111111111111", "positions_angstrom": [[6.197, 2.973, 10.422], [2.473, 5.512, 9.911], [1.204, 5.824, 10.821], [10.055, 2.446, 9.136], [4.059, 4.326, 6.186], [10.076, 6.903, 7.977], [2.942, 4.709, 15.414], [8.669, 2.966, 11.334], [9.13, 8.247, 6.099], [6.52, 6.773, 7.94], [8.006, 0.011, 6.031], [6.071, 6.784, 11.418], [5.602, 4.932, 6.12], [1.937, 6.441, 5.878], [0.804, 7.313, 10.003], [5.473, 0.71, 6.768], [4.253, 2.426, 14.181], [7.048, 4.171, 8.172], [6.911, 5.202, 15.198], [9.766, 10.467, 7.884], [8.723, 0.566, 10.388], [5.704, 7.799, 10.19], [4.661, 6.517, 12.234], [3.248, 1.424, 9.658], [4.918, 5.012, 9.626], [5.598, 2.813, 15.017], [3.003, 5.303, 5.34], [2.064, 6.485, 7.503], [8.283, 1.389, 11.728], [4.618, 2.367, 12.585], [3.084, 3.03, 9.892], [3.09, 3.568, 14.276], [3.913, 1.186, 6.612], [6.717, 3.704, 15.789], [6.396, 4.388, 9.726], [5.042, 8.028, 14.484], [1.514, 6.076, 12.34], [9.46, 9.825, 6.394], [6.958, 5.492, 10.809], [7.665, 1.368, 8.225], [1.809, 9.397, 6.135], [8.261, 8.018, 9.815], [6.841, 5.403, 7.117], [6.835, 9.361, 8.144], [8.987, 1.156, 13.148], [10.153, 3.098, 10.644], [6.793, 7.977, 8.999], [0.389, 10.054, 5.61], [3.007, 0.001, 5.903], [3.996, 7.127, 13.579], [3.948, 2.685, 5.894], [3.47, 4.463, 9.261], [1.074, 7.456, 8.338], [0.328, 6.162, 5.573], [9.141, 1.09, 8.9], [9.542, 6.713, 6.451], [1.506, 0.292, 13.122], [3.537, 4.511, 7.666], [4.663, 0.957, 10.292], [2.67, 8.131, 13.465], [0.106, 4.646, 10.568], [3.166, 1.264, 8.058], [1.465, 8.93, 7.698], [0.548, 2.09, 11.545], [7.076, 7.356, 12.534], [2.218, 7.992, 5.373], [0.149, 9.755, 11.13], [5.502, 1.844, 11.347], [8.254, 5.712, 6.338], [2.172, 0.532, 10.409], [6.946, 0.243, 7.274], [1.06, 0.488, 11.606], [9.885, 8.809, 23.223], [2.881, 2.312, 21.654], [8.13, 4.716, 23.65], [8.134, 0.901, 22.134], [9.88, 2.314, 21.651], [4.632, 0.901, 22.138], [4.764, 5.382, 18.029], [8.147, 7.714, 15.647], [2.882, 7.559, 21.638], [1.133, 9.953, 23.655], [8.273, 9.049, 19.875], [8.136, 9.958, 23.656], [9.884, 5.032, 21.835], [6.384, 8.81, 23.227], [6.382, 10.286, 21.845], [1.135, 6.147, 22.118], [3.532, 1.097, 14.74], [1.131, 8.967, 19.791], [4.63, 9.957, 23.66], [1.082, 1.153, 19.929], [9.888, 7.56, 21.635], [2.884, 3.565, 23.236], [6.383, 3.568, 23.231], [8.131, 2.272, 23.607], [2.953, 2.269, 19.556], [9.882, 3.566, 23.233], [9.885, 10.286, 21.839], [7.065, 9.048, 17.835], [6.181, 8.023, 16.324], [9.481, 2.703, 14.316], [4.634, 2.27, 23.611], [4.556, 3.588, 19.269], [6.501, 7.899, 19.537], [1.133, 0.9, 22.133], [9.839, 2.38, 19.468], [0.915, 6.375, 19.905], [1.133, 7.511, 23.593], [9.938, 7.839, 19.523], [1.134, 4.71, 23.651], [0.994, 5.12, 18.074], [9.769, 3.874, 18.031], [4.694, 8.977, 19.353], [6.383, 5.033, 21.83], [8.136, 7.517, 23.589], [6.378, 2.312, 21.651], [2.885, 5.03, 21.837], [2.941, 7.683, 19.475], [8.134, 6.15, 22.116], [2.367, 8.587, 17.746], [4.635, 4.714, 23.652], [4.515, 7.115, 16.922], [2.883, 8.808, 23.226], [0.637, 2.242, 15.098], [8.168, 5.088, 18.362], [1.129, 2.267, 23.608], [2.837, 5.92, 18.457], [10.098, 8.871, 17.662], [4.698, 1.131, 20.061], [6.385, 7.563, 21.637], [4.016, 4.336, 16.556], [6.554, 3.929, 17.491], [3.059, 0.766, 18.196], [8.213, 6.418, 19.95], [7.968, 3.683, 19.751], [4.637, 7.516, 23.589], [8.097, 2.86, 15.689], [6.308, 2.47, 19.52], [2.883, 10.284, 21.842], [8.099, 1.206, 20.044], [1.503, 10.325, 16.049], [4.634, 6.149, 22.116], [1.083, 10.266, 18.149], [3.129, 8.863, 15.777], [9.438, 4.579, 13.675], [6.396, 0.931, 18.23], [4.79, 6.491, 19.946], [3.354, 6.072, 14.634], [9.676, 8.346, 10.833], [9.902, 7.572, 12.415], [8.006, 10.451, 18.665], [9.646, 0.807, 18.187], [0.302, 7.435, 14.981], [1.758, 0.994, 14.7], [1.526, 4.891, 16.178], [0.976, 7.43, 13.341], [8.42, 6.347, 13.793], [4.776, 0.001, 18.336], [9.772, 7.729, 16.366], [9.772, 6.419, 17.72], [6.733, 1.025, 11.967], [4.889, 9.702, 16.661], [1.414, 3.515, 19.191], [6.641, 6.511, 17.955]]}, "structure_after_r2SCAN": {"cell_angstrom": [10.5, 10.5, 29.0], "elements": "O O Si O Si O Si O O O O Si O Si O O Si O O O O O O Si O O O O Si O O O Si Si Si O O Si O O Si O Si O O Si Si O O Si O Si Si O Si Si O O O O O O O O O O O Si O O Si Si Hf O O Hf O Hf Hf O O O O O O Hf O Hf O O O O O Hf Hf O Hf Hf O O Hf Hf O O Hf Hf Hf O O Hf O Hf O O O O O O Hf Hf O O O Hf O Hf O O O O O O O O O O O O Hf O O O Hf Hf Ce O O O O Al O Al O O Al O Al Ce Al Al O O O O O", "tags": "111000110001001010101111110011110111101001001100010100001011100110110101222222112212222211212222122111211211212111222212121211211121111121121121111111111111111111111", "positions_angstrom": [[6.499, 2.976, 10.495], [2.506, 5.462, 9.887], [1.243, 5.773, 10.796], [10.055, 2.446, 9.136], [4.059, 4.326, 6.186], [10.076, 6.903, 7.977], [3.096, 4.652, 15.239], [8.892, 2.804, 11.586], [9.13, 8.247, 6.099], [6.52, 6.773, 7.94], [8.006, 0.011, 6.031], [6.16, 6.804, 11.372], [5.602, 4.932, 6.12], [1.937, 6.441, 5.878], [0.824, 7.252, 9.985], [5.473, 0.71, 6.768], [4.362, 2.334, 14.032], [7.048, 4.171, 8.172], [7.0, 5.088, 14.911], [9.766, 10.467, 7.884], [8.738, 0.514, 10.359], [5.7, 7.813, 10.172], [4.771, 6.447, 12.151], [3.394, 1.392, 9.641], [4.956, 4.877, 9.676], [5.7, 2.666, 14.886], [3.003, 5.303, 5.34], [2.064, 6.485, 7.503], [8.394, 1.188, 11.783], [4.696, 2.293, 12.435], [3.118, 2.975, 9.902], [3.215, 3.477, 14.132], [3.913, 1.186, 6.612], [6.854, 3.611, 15.562], [6.472, 4.373, 9.73], [5.161, 8.047, 14.307], [1.576, 6.032, 12.304], [9.46, 9.825, 6.394], [7.047, 5.534, 10.734], [7.665, 1.368, 8.225], [1.809, 9.397, 6.135], [8.275, 8.014, 9.787], [6.841, 5.403, 7.117], [6.835, 9.361, 8.144], [9.148, 0.854, 13.136], [10.265, 3.011, 10.666], [6.793, 7.977, 8.999], [0.389, 10.054, 5.61], [3.007, 0.001, 5.903], [4.109, 7.095, 13.47], [3.948, 2.685, 5.894], [3.5, 4.403, 9.259], [1.074, 7.456, 8.338], [0.328, 6.162, 5.573], [9.141, 1.09, 8.9], [9.542, 6.713, 6.451], [1.53, 0.088, 13.012], [3.537, 4.511, 7.666], [4.905, 1.027, 10.097], [2.798, 8.097, 13.334], [0.154, 4.572, 10.582], [3.166, 1.264, 8.058], [1.465, 8.93, 7.698], [0.746, 1.982, 11.434], [7.168, 7.419, 12.45], [2.218, 7.992, 5.373], [0.258, 9.737, 10.843], [5.687, 1.814, 11.268], [8.254, 5.712, 6.338], [2.472, 0.401, 10.466], [6.946, 0.243, 7.274], [1.201, 0.362, 11.478], [10.113, 8.836, 22.948], [3.11, 2.338, 21.379], [8.358, 4.742, 23.375], [8.362, 0.928, 21.86], [10.108, 2.34, 21.376], [4.86, 0.928, 21.863], [4.953, 5.398, 17.795], [8.301, 7.641, 15.457], [3.11, 7.586, 21.363], [1.361, 9.98, 23.38], [8.482, 9.072, 19.643], [8.364, 9.984, 23.381], [10.112, 5.059, 21.56], [6.612, 8.837, 22.952], [6.61, 10.313, 21.57], [1.363, 6.174, 21.843], [3.592, 0.989, 14.524], [1.356, 8.97, 19.546], [4.858, 9.984, 23.385], [1.312, 1.171, 19.66], [10.116, 7.586, 21.36], [3.112, 3.592, 22.961], [6.611, 3.595, 22.956], [8.359, 2.298, 23.332], [3.179, 2.309, 19.282], [10.11, 3.593, 22.958], [10.113, 10.313, 21.564], [7.297, 9.034, 17.596], [6.344, 8.047, 16.1], [9.584, 2.671, 13.995], [4.863, 2.296, 23.336], [4.778, 3.617, 19.048], [6.72, 7.898, 19.277], [1.361, 0.927, 21.858], [10.062, 2.402, 19.203], [1.114, 6.382, 19.646], [1.361, 7.538, 23.318], [10.141, 7.85, 19.28], [1.362, 4.736, 23.376], [1.181, 5.14, 17.852], [9.97, 3.881, 17.777], [4.921, 9.004, 19.099], [6.611, 5.06, 21.555], [8.364, 7.544, 23.314], [6.606, 2.339, 21.376], [3.113, 5.057, 21.562], [3.164, 7.726, 19.186], [8.362, 6.177, 21.841], [2.606, 8.669, 17.475], [4.863, 4.741, 23.377], [4.717, 7.152, 16.734], [3.111, 8.835, 22.951], [0.747, 2.302, 14.782], [8.367, 5.086, 18.106], [1.357, 2.293, 23.333], [3.03, 5.952, 18.199], [10.278, 8.893, 17.449], [4.915, 1.146, 19.776], [6.613, 7.59, 21.362], [4.177, 4.288, 16.377], [6.759, 3.872, 17.251], [3.284, 0.803, 17.914], [8.427, 6.435, 19.684], [8.182, 3.707, 19.508], [4.865, 7.543, 23.314], [8.23, 2.776, 15.391], [6.539, 2.488, 19.246], [3.111, 10.311, 21.567], [8.318, 1.228, 19.773], [1.575, 10.392, 15.861], [4.862, 6.176, 21.841], [1.278, 10.293, 17.941], [3.338, 9.113, 15.513], [9.639, 4.605, 13.529], [6.625, 0.927, 17.983], [5.006, 6.513, 19.68], [3.537, 5.997, 14.479], [9.734, 8.328, 10.739], [10.014, 7.615, 12.322], [8.225, 10.453, 18.412], [9.858, 0.83, 17.938], [0.468, 7.446, 14.853], [1.786, 0.986, 14.48], [1.676, 4.847, 15.968], [1.091, 7.441, 13.236], [8.537, 6.302, 13.632], [4.994, 0.039, 18.116], [9.919, 7.742, 16.18], [9.957, 6.429, 17.488], [6.82, 0.939, 11.997], [5.136, 9.768, 16.422], [1.617, 3.532, 18.949], [6.845, 6.482, 17.701]]}, "run_times": ["melt and quench of 2 cells with the learned potential PET-MAD, 64 runs (165 atoms): 2,062 to 5,563 s each on 4 vCPUs (AMD EPYC, Intel Xeon).", "r²SCAN relaxation, 128 runs (165 atoms): 349 to 7,947 s each on 16 vCPUs (AMD EPYC, Intel Xeon).", "HSE06 single point, 4 runs (165 atoms): 695 to 924 s each on 16 vCPUs (AMD EPYC)."]}